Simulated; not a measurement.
{"formula": "ZnInGaSe2S2", "space_group": "C2", "property": "refractive index and optical absorption", "method": {"name": "r²SCAN by independent particles, moved to HSE06's gap, without excitons, local fields, phonons or spin–orbit coupling", "program": "dft", "known_error": "In our tests on 54 crystals with direct gaps over 1.2 eV, it missed the refractive index measured below the gap by 3% on average, while Abbe numbers were about a quarter too high, and absorption near the edge was often only half the measured."}, "notes": ["The onsets share the error of HSE06's gap. In our tests on 150 semiconductors to which it gave 1 to 4 eV, HSE06 missed the measured gap by 0.3 eV on average, and was up to about 1 eV too narrow in ionic ones.", "The remaining notes are on the crystal's structure and ground state.", "The gap in r²SCAN is typically 20 to 30% too narrow, by our tests."], "caution": "Some of these results are doubtful; see the notes after them.", "values": {"refractive_index_at_long_wavelengths": 2.44, "electronic_permittivity": 5.96, "refractive_index_at_589_nm": 2.61, "refractive_index_at_589_nm_by_polarisation": {"at 14° from a": 2.6, "along b": 2.6, "at 58° from c": 2.64}, "birefringence_at_long_wavelengths": 0.032, "birefringence_at_589_nm": 0.04, "abbe_number": null, "onset_of_direct_absorption_at_1_per_μm_eV": 2.62, "onset_above_band_gap_eV": 0.11, "onset_of_direct_absorption_at_10_per_μm_eV": 3.53, "direct_absorption_at_589_nm_per_μm": 0, "efficiency_of_an_ideal_solar_cell_0.5_μm_thick_by_direct_absorption_percent": 10.3}, "structure": {"cell": {"a": 7.875, "b": 10.731, "c": 5.643, "beta": 134.23}, "sites": [["Zn", "2a", 0, 0, 0], ["In", "2a", 0, 0.5042, 0], ["Ga", "2b", 0, 0.7602, 0.5], ["Se", "4c", 0.2279, 0.1433, 0.4767], ["S", "4c", 0.2326, 0.8715, 0.9844]], "relaxed_in": "r²SCAN", "starting_structure": "a calculated one from the Open Quantum Materials Database"}, "ground_state": {"method": "r²SCAN", "program": "dft", "energy_above_hull_meV_per_atom": 18, "magnetic_order": "none"}, "notes_on_the_results": {"notes": ["Every transition is moved up by 0.51 eV, which makes the least direct gap 2.51 eV, as in HSE06. That is also its band gap.", "The transition across r²SCAN's least direct gap, at Γ, is allowed: its Kane energy 2|p|²/m is 2.60 eV, as a mean over polarisations. Another strong transition lies only 0.13 eV higher, and isn't counted.", "Some polarisation reaches 1 per μm at 2.54 eV, and at 2.68 eV all of them do, a spread of 0.14 eV. The first polarisation lies at 17° from a and the last along b, 90° apart.", "Up to 10 eV, the mean ε₂, smoothed, has a peak of 9.9 at 6.1 eV.", "The mean index rises by 0.1959 from 656 to 486 nm, for an Abbe number of 8.2, which doesn't count, since the crystal absorbs at or near those wavelengths.", "Sunlight (AM1.5G) offers 6.0 mA/cm² above the band gap of 2.51 eV, of which a film 500 nm thick on a mirror, with no reflection at its front, absorbs 5.0. With only the radiative loss of a perfect absorber with that gap, a film's efficiency would be 10.3%.", "Spin–orbit coupling, which is left out, narrows the band gap by 0.06 eV, and may move the onsets by as much."]}, "run_times": {"this_property": ["HSE06 single point with band energies (7 atoms, 60 k-points, bands at 3 k-points): 26 s on 16 vCPUs (AMD EPYC).", "r²SCAN single point with independent-particle optics, 2 runs (7 atoms, 96 k-points): 26 s (1 k-point for the optics, 13 empty bands) and 5.7 min (32 empty bands) on 4 vCPUs (AMD EPYC).", "Together these used 31 vCPU-minutes."]}}